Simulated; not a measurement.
{"formula": "BeZnSn2As4", "space_group": "I-4", "property": "point defect", "of": {"defect": "Sn vacancy", "site": ["Sn", "2b", 0, 0, 0.5]}, "method": {"name": "HSE06 supercell at one k-point, with the atoms held where r²SCAN left them after a search in PBEsol, and corrected for its size", "program": "VASP 6.6.1, with our DFT code for the band gap and the permittivities, our DFT code for the step to the valence-band top, and pydefect 0.10.1 for the correction", "known_error": "This sort of defect wasn't checked systematically, but donors' levels deeper than 0.1 eV were 0.3 eV from measured ones on average, and anion vacancies' 0.5 eV. Any check of this hybrid's levels against measurement, here or in the notes, used r²SCAN's step from the supercell's highest filled level to the valence-band top. None was repeated with the hybrid's own step, which is used here. That step is calculated in our DFT code, and is taken to be the same in VASP."}, "notes": ["At a charge of −2 or above, the vacancy's holes can bond the anions around it in many ways. So further starting structures brought those anions together, or moved one towards the empty site. The most promising new structures, if any, were also relaxed in r²SCAN, and count where it finds them clearly lower. A still lower one isn't ruled out.", "The remaining notes are on the crystal's structure and ground state.", "With spin–orbit coupling a gap in r²SCAN is usually too narrow, so it needn't be nearer the real one than the gap without."], "caution": "Some of these results are doubtful; see the notes after them.", "structure": {"cell": {"a": 5.73, "c": 11.554}, "sites": [["Be", "2a", 0, 0, 0], ["Zn", "2c", 0, 0.5, 0.25], ["Sn", "2b", 0, 0, 0.5], ["Sn", "2d", 0, 0.5, 0.75], ["As", "8g", 0.2119, 0.2362, 0.1197]], "relaxed_in": "r²SCAN", "starting_structure": "a calculated one from the Open Quantum Materials Database"}, "values": {"host_band_gap_eV": 1.15, "stable_charges": [0], "further_charges_may_be_stable": true, "transition_levels": []}, "ground_state": {"method": "r²SCAN", "program": "our DFT code", "energy_above_hull_meV_per_atom": 5, "magnetic_order": "none"}, "notes_on_the_results": {"notes": ["Charges from +2 to −4 were calculated, in a supercell of 48 atoms whose images lie 10.7 Å apart. There, at one mean-value k-point, away from Γ, VASP relaxed 47 defect structures with PBEsol, and then, with r²SCAN, the best at each charge that the defect held. A relaxation stops, often at its first step in the second functional, once it is predicted to gain under 4 meV more in the first or 8 meV in the second, and that gain is counted. One that runs out of steps may have up to 50 meV left. The size correction (after Kumagai and Oba) uses a static permittivity of 14.3 to 14.4 by axis. Of two sites it is on the one that is lowest at a charge of −4, by 0.20 eV in PBEsol. Its other charges were started only there, and on another site its levels may differ.", "VASP then ran HSE06 on seven of the defect's structures and on the perfect cell, with the atoms held. Those are the states that were stable in r²SCAN or might become so, and the hybrid hasn't tested any other charge. The valence-band top is the perfect cell's highest level, moved by HSE06's own step from its k-point to the true top, and the gap of 1.2 eV is HSE06's by our DFT code. These values leave out spin–orbit coupling, which narrows the ground state's gap by 0.11 eV. The step from the perfect cell's highest filled level to the valence-band top is 0.55 eV, by two HSE06 runs in our DFT code on r²SCAN's structures: the perfect supercell at its one k-point, and the crystal's own cell on a k-mesh. Having only one k-point shifts that level, usually downwards through the exact exchange, and counting the step from it cancels that error.", "A hybrid can put a charge's structures and spins in another order than r²SCAN does, and tends to favour bonds between anions. So any other one that r²SCAN had relaxed was to be repeated too, if by r²SCAN's differences of energy it would come within 0.2 eV of being stable in HSE06, or within 0.8 eV where it has more such bonds than r²SCAN's choice. None came so near.", "The defect is neutral at every Fermi level, with no level found in the gap. No positive state was found to be stable in the gap (though the crossing (+1/0) lies only 0.03 eV inside the valence band).", "Counting from the valence-band top, the study from r²SCAN's energies, in the same gap, has no level in the gap.", "At a charge of 0, one As atom nearby moves 2.6 Å, into the empty site, and then has 3 As at 2.50 to 2.54 Å.", "At a charge of 0 it has in effect become As on Sn's site beside a vacancy of As. No barrier to that change was calculated, so a plain vacancy may persist, with other levels. Only the nearest neighbours are listed, so longer bonds may be left out.", "The study in r²SCAN has these doubts, which the hybrid hasn't tested. With the Fermi level at the conduction-band bottom, Zn on Sn's site and a distant vacancy of Zn together cost 1.8 eV less, so there this vacancy may turn into such a pair.", "Separate calculations, on this crystal or similar ones, suggest that, at a charge of −2, −3 or −4, the vacancy may have a lower structure than this search found, in which an atom of another element has left its own site for the empty one. So the values that this is estimated to change most aren't given, and others may be off by some tenths of an eV. The other values and notes are for the structures that were found, which may persist behind a barrier that wasn't calculated.", "The remaining notes are on the crystal's structure and ground state.", "At its size, the gap in r²SCAN is typically 20 to 40% too narrow, by our tests, and can be under half the real one."]}, "run_times": {"this_property": ["Our DFT code, r²SCAN single point (8 atoms, 4×4×4 k-mesh): 10 s on 4 vCPUs (Intel Xeon Platinum 8488C).", "Our DFT code, HSE06 single point with band energies (8 atoms, 75 k-points, bands at 2 k-points): 56 s on 16 vCPUs (AMD EPYC).", "Our DFT code, r²SCAN single point with band energies (8 atoms, 5×5×5 k-mesh, bands at 4 k-points): 11 s on 4 vCPUs (Intel Xeon Platinum 8488C).", "Our DFT code, r²SCAN DFPT Γ-point phonons, permittivity and Born charges with their ground state (8 atoms, 200 k-points, further k-points of its own for the field's response): 5.3 min on 4 vCPUs (Intel Xeon 6975P-C).", "pydefect, finite-size charge corrections, 51 runs: 2 to 3 s each on 4 vCPUs, summing to 1.9 min.", "Our DFT code, HSE06 single point of the perfect supercell for the step to the valence-band top (48 atoms, 1 k-point): 10 s on 16 vCPUs (Intel Xeon).", "Our DFT code, HSE06 single point with band edges for the step to the valence-band top (8 atoms, 125 k-points): 10 s on 16 vCPUs (Intel Xeon).", "Its runs, timed or not, include those on the perfect crystal, and the semilocal search for the defect's structures."]}}